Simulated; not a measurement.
{"formula": "C18H16O5", "space_group": "Cc", "property": "Bader charges", "method": {"name": "r²SCAN+rVV10, with Bader's analysis of the density", "program": "our DFT code", "known_error": "In our tests on over 100 crystals, our DFT code's and VASP's mean charges of an element differed by 0.01 e in the median, and by about 0.3 e at most, in perchlorates, where our DFT code's match a calculation with all the electrons."}, "notes": ["Sites are numbered by element in the order of the structure's list, and are given only where an element's atoms differ by 0.05 e or more.", "A Bader charge is not an oxidation state: in a salt it's usually smaller, and in an alloy it also counts how the atoms share the space.", "Our own script averages the atoms' charges, and gives any maximum of the density on a bond between two like atoms of a non-metal or metalloid to those atoms.", "The remaining notes are on the crystal's structure and ground state.", "In a crystal of molecules, the gap in r²SCAN+rVV10 was typically 35 to 45% narrower than by G₀W₀ in our tests."], "values": {"mean_charges_e": {"C": 0.27, "H": 0.07, "O": -1.17}, "charges_of_unlike_sites_e": {"C1": 1.61, "C2": -0.01, "C3": -0.03, "C4": 0.02, "C5": 1.62, "C6": 0.0, "C7": -0.05, "C8": 0.52, "C9": -0.05, "C10": -0.03, "C11": -0.03, "C12": -0.03, "C13": -0.02, "C14": -0.04, "C15": 0.43, "C16": 0.0, "C17": 0.89, "C18": 0.0, "H1": 0.16, "H2": 0.07, "H3": 0.06, "H4": 0.07, "H5": 0.06, "H6": 0.03, "H7": 0.07, "H8": 0.05, "H9": 0.06, "H10": 0.08, "H11": 0.04, "H12": 0.11, "H13": 0.05, "H14": 0.04, "H15": 0.08, "H16": 0.03, "O1": -1.21, "O2": -1.22, "O3": -1.16, "O4": -1.14, "O5": -1.14}, "mean_basin_volumes_Å3": {"C": 9.4, "H": 6.4, "O": 15.6}}, "structure": {"cell": {"a": 10.027, "b": 11.55, "c": 12.753, "beta": 104.53}, "sites": [["C", "4a", 0, 0.037, 0], ["C", "4a", 0.0072, 0.3668, 0.6656], ["C", "4a", 0.0095, 0.052, 0.1162], ["C", "4a", 0.0144, 0.0363, 0.6868], ["C", "4a", 0.0269, 0.1714, 0.1582], ["C", "4a", 0.0575, 0.253, 0.697], ["C", "4a", 0.0932, 0.464, 0.6996], ["C", "4a", 0.1946, 0.2417, 0.7622], ["C", "4a", 0.2241, 0.449, 0.7636], ["C", "4a", 0.2444, 0.3121, 0.489], ["C", "4a", 0.2762, 0.3378, 0.7954], ["C", "4a", 0.2941, 0.215, 0.0583], ["C", "4a", 0.3449, 0.3268, 0.0862], ["C", "4a", 0.3729, 0.1199, 0.098], ["C", "4a", 0.3833, 0.1132, 0.8221], ["C", "4a", 0.3871, 0.1744, 0.4087], ["C", "4a", 0.3869, 0.2769, 0.4811], ["C", "4a", 0.4738, 0.3446, 0.1556], ["H", "4a", 0.0385, 0.0138, 0.7723], ["H", "4a", 0.0549, 0.4504, 0.173], ["H", "4a", 0.1844, 0.3381, 0.4089], ["H", "4a", 0.1933, 0.2379, 0.5148], ["H", "4a", 0.1934, 0.2046, 0.0031], ["H", "4a", 0.2484, 0.3829, 0.5464], ["H", "4a", 0.29, 0.4766, 0.2897], ["H", "4a", 0.2809, 0.4011, 0.0551], ["H", "4a", 0.3341, 0.0331, 0.0763], ["H", "4a", 0.3315, 0.1957, 0.3261], ["H", "4a", 0.3341, 0.1024, 0.436], ["H", "4a", 0.3804, 0.329, 0.8448], ["H", "4a", 0.3977, 0.0207, 0.8146], ["H", "4a", 0.423, 0.1402, 0.9062], ["H", "4a", 0.4366, 0.1603, 0.7708], ["H", "4a", 0.4929, 0.1499, 0.4108], ["O", "4a", 0.0418, 0.0454, 0.4591], ["O", "4a", 0.0872, 0.1988, 0.2491], ["O", "4a", 0.238, 0.132, 0.787], ["O", "4a", 0.4528, 0.6304, 0.937], ["O", "4a", 0.4725, 0.2445, 0.586]], "relaxed_in": "r²SCAN+rVV10", "starting_structure": "a measured one from the Crystallography Open Database"}, "ground_state": {"method": "r²SCAN+rVV10", "program": "our DFT code", "energy_above_hull_meV_per_atom": 213, "magnetic_order": "none"}, "notes_on_the_results": {"notes": ["The basins leave out 2% of the cell, where the density is under 0.001 electrons per bohr³."]}, "run_times": {"this_property": ["Our DFT code, r²SCAN+rVV10 single point with Bader charges (78 atoms, 60 k-points): 82 s on 16 vCPUs (Intel Xeon)."]}}